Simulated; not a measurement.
{"material": "amorphous Ge₀.₉Ti₀.₁O₂ on monolayer WS₂", "family": "amorphous insulators on monolayer channels", "design": {"channel": "WS2", "host": "Ge", "guest": "Ti", "share": 0.1, "nitrogen": 0}, "what": "one cell of amorphous Ge₀.₉Ti₀.₁O₂", "formula": "Ti4Ge34O76", "method": "Quenched from the melt with the learned potential PET-MAD, which also gave the vibrations, and relaxed with its cell in r²SCAN (our DFT code). The gap with vibrations is from one snapshot, so its difference from the gap at rest is noisy. A gap is at Γ. It passes over one filled level for every 20 anions, and up to as many empty ones that are spread over fewer than ten atoms. The optical permittivity is from r²SCAN in VASP.", "check_against_measurements": {"summary": "This method failed its check, against 20 barriers for holes by photoemission on MoS₂ and WS₂ of one or more layers. A change of insulator was 1.31 eV off (root mean square), where 0.5 was allowed and predicting no change gives 1.28. The values were 1.0 eV off, and the worst, one each of TiO₂ and ZnO, 2.5 eV. Three changes of channel on silica were 0.95 eV off, against 0.57. Six conduction edges by internal photoemission were from 0.4 eV too low to 1.4 eV too high. These figures are from before hydrogen was tethered to the anions in the melt. The channel's gap, which the barrier for electrons subtracts, is unchecked, as are the density, the permittivity and the bonds.", "properties": {}}, "caveats": ["By our own rule, a cell is partly crystallised if its cations' strongest Bragg peak is over half a perfect crystal's. Glassy ones have 0.15 to 0.4 of it, and some lie between.", "The hybrid's gaps of these glasses can miss those of real films by about 2 eV either way. Silica's is 9.9 eV against a measured 8.9 (Afanas'ev and Stesmans, 2000)."], "quench_ps": 14.4, "partly_crystallised": false, "density_g_cm3": 3.537, "optical_permittivity_zz": 2.77, "gap_ev": {"r2scan": 3.599, "hse06": 4.783, "dielectric_dependent_pbe0": 6.708, "dielectric_dependent_pbe0_with_vibrations": 6.562}, "cations": {"Ge": {"anions_around": 4.059, "median_bond_angstrom": 1.748}, "Ti": {"anions_around": 4.75, "median_bond_angstrom": 1.852}}, "largest_force_left_ev_angstrom": 0.053, "structure_from_learned_potential": {"lattice_angstrom": [[12.251, 0.0, 0.0], [0.0, 12.251, 0.0], [0.0, 0.0, 12.251]], "sites_fractional": [["O", 0.7717, 0.8789, 0.7808], ["O", 0.9554, 0.279, 0.6598], ["O", 0.1268, 0.7307, 0.5527], ["O", 0.9758, 0.8232, 0.8671], ["Ge", 0.1483, 0.6186, 0.6484], ["Ge", 0.0482, 0.1935, 0.4522], ["Ge", 0.6731, 0.3303, 0.7063], ["Ge", 0.0201, 0.0759, 0.2136], ["O", 0.8872, 0.7448, 0.1928], ["O", 0.0244, 0.6291, 0.3773], ["O", 0.5644, 0.2755, 0.6391], ["Ge", 0.9567, 0.2465, 0.0081], ["O", 0.0026, 0.8536, 0.3867], ["O", 0.2994, 0.8902, 0.0641], ["O", 0.8602, 0.0648, 0.6705], ["Ti", 0.4788, 0.1558, 0.6143], ["Ge", 0.0937, 0.9051, 0.8585], ["O", 0.5073, 0.8001, 0.0353], ["O", 0.2085, 0.3355, 0.1734], ["Ge", 0.7197, 0.0162, 0.0597], ["O", 0.0505, 0.352, 0.0145], ["Ge", 0.8975, 0.2823, 0.7889], ["O", 0.2629, 0.6204, 0.7306], ["Ge", 0.8486, 0.8743, 0.8978], ["O", 0.3692, 0.5044, 0.1508], ["O", 0.4155, 0.0557, 0.9425], ["Ge", 0.1691, 0.9199, 0.1066], ["O", 0.914, 0.4232, 0.8256], ["O", 0.4101, 0.2113, 0.1197], ["O", 0.7598, 0.2474, 0.7833], ["O", 0.9995, 0.1124, 0.3467], ["O", 0.7932, 0.7568, 0.9796], ["O", 0.6567, 0.4654, 0.3077], ["Ge", 0.7503, 0.6329, 0.9011], ["O", 0.6236, 0.4232, 0.8076], ["O", 0.696, 0.8927, 0.1336], ["O", 0.7012, 0.9093, 0.5679], ["O", 0.6174, 0.6686, 0.8776], ["O", 0.8231, 0.626, 0.7803], ["Ge", 0.4346, 0.1215, 0.227], ["Ge", 0.7407, 0.9834, 0.6847], ["Ge", 0.3813, 0.1848, 0.9818], ["O", 0.5262, 0.0568, 0.5143], ["O", 0.2008, 0.8204, 0.8234], ["O", 0.854, 0.4667, 0.4241], ["O", 0.7373, 0.1134, 0.1617], ["O", 0.6375, 0.0699, 0.7255], ["O", 0.4622, 0.5142, 0.9395], ["Ge", 0.89, 0.6071, 0.4267], ["O", 0.2804, 0.6543, 0.9774], ["Ge", 0.5409, 0.3959, 0.9221], ["Ge", 0.2925, 0.4262, 0.2448], ["O", 0.9383, 0.9598, 0.1968], ["O", 0.1019, 0.9613, 0.9884], ["O", 0.9484, 0.4979, 0.6053], ["O", 0.8246, 0.2978, 0.9914], ["O", 0.7472, 0.2406, 0.3459], ["Ge", 0.4246, 0.8702, 0.1282], ["Ge", 0.9854, 0.8346, 0.2462], ["O", 0.4341, 0.0985, 0.7381], ["Ti", 0.5344, 0.0386, 0.8426], ["Ge", 0.2825, 0.7059, 0.843], ["O", 0.0767, 0.0129, 0.768], ["Ge", 0.9299, 0.5372, 0.7423], ["O", 0.0493, 0.6145, 0.7519], ["O", 0.6699, 0.6655, 0.168], ["O", 0.6318, 0.0631, 0.9623], ["Ge", 0.9958, 0.0233, 0.6503], ["O", 0.0702, 0.1029, 0.5601], ["O", 0.5476, 0.1753, 0.2933], ["O", 0.5556, 0.8954, 0.8297], ["Ge", 0.8944, 0.3703, 0.5625], ["Ge", 0.6052, 0.9504, 0.469], ["O", 0.8933, 0.6981, 0.5383], ["O", 0.7706, 0.6623, 0.3662], ["Ge", 0.761, 0.4086, 0.0519], ["O", 0.3636, 0.2162, 0.5379], ["O", 0.8423, 0.9834, 0.9873], ["O", 0.1786, 0.5305, 0.5395], ["O", 0.9456, 0.2938, 0.4521], ["Ge", 0.3411, 0.5287, 0.0124], ["Ge", 0.3091, 0.2356, 0.4103], ["Ti", 0.7765, 0.3818, 0.3188], ["Ge", 0.4371, 0.744, 0.3664], ["Ge", 0.7613, 0.7679, 0.1308], ["Ge", 0.5235, 0.7755, 0.8957], ["O", 0.9682, 0.1929, 0.8756], ["O", 0.5168, 0.8445, 0.4307], ["O", 0.756, 0.3884, 0.6034], ["O", 0.8222, 0.4064, 0.1814], ["Ge", 0.6546, 0.6085, 0.3019], ["O", 0.2484, 0.4354, 0.9601], ["O", 0.4165, 0.7357, 0.8154], ["Ge", 0.1887, 0.3295, 0.0324], ["O", 0.4011, 0.7804, 0.2339], ["O", 0.5278, 0.6329, 0.3586], ["O", 0.156, 0.0373, 0.1882], ["O", 0.4609, 0.2794, 0.9053], ["O", 0.3642, 0.3513, 0.3418], ["Ge", 0.9993, 0.791, 0.5157], ["O", 0.9691, 0.1731, 0.1261], ["O", 0.9763, 0.8882, 0.613], ["O", 0.33, 0.1218, 0.3233], ["O", 0.3117, 0.7, 0.4194], ["Ti", 0.1809, 0.6166, 0.4171], ["O", 0.7898, 0.5381, 0.9976], ["O", 0.6891, 0.0007, 0.3617], ["Ge", 0.68, 0.1254, 0.2927], ["O", 0.477, 0.9918, 0.1815], ["O", 0.1684, 0.2607, 0.4196], ["O", 0.2394, 0.21, 0.9729], ["O", 0.1105, 0.8094, 0.1796], ["O", 0.6216, 0.3852, 0.0416], ["O", 0.213, 0.5219, 0.3132]]}, "structure_after_r2scan": {"lattice_angstrom": [[12.14, 0.399, 0.13], [0.399, 12.558, 0.437], [0.13, 0.437, 11.969]], "sites_fractional": [["O", 0.7941, 0.8689, 0.7778], ["O", 0.9841, 0.3338, 0.6356], ["O", 0.1404, 0.7164, 0.5629], ["O", 0.984, 0.8138, 0.9068], ["Ge", 0.1669, 0.6066, 0.6626], ["Ge", 0.0296, 0.1973, 0.442], ["Ge", 0.6807, 0.3162, 0.6822], ["Ge", 0.0245, 0.0695, 0.2101], ["O", 0.8909, 0.7495, 0.2121], ["O", 0.037, 0.629, 0.4013], ["O", 0.5728, 0.2636, 0.6209], ["Ge", 0.964, 0.2535, 0.9934], ["O", 0.0529, 0.8433, 0.366], ["O", 0.3093, 0.8835, 0.0548], ["O", 0.839, 0.0246, 0.6042], ["Ti", 0.4717, 0.1613, 0.6087], ["Ge", 0.082, 0.9045, 0.8574], ["O", 0.5175, 0.7951, 0.0487], ["O", 0.1905, 0.3587, 0.1697], ["Ge", 0.7177, 0.015, 0.0715], ["O", 0.0358, 0.3671, 0.0062], ["Ge", 0.9155, 0.2988, 0.763], ["O", 0.279, 0.6259, 0.7435], ["Ge", 0.8486, 0.8651, 0.9086], ["O", 0.3752, 0.4876, 0.136], ["O", 0.4073, 0.0618, 0.9465], ["Ge", 0.1755, 0.9197, 0.091], ["O", 0.8875, 0.4294, 0.8098], ["O", 0.3853, 0.2058, 0.1225], ["O", 0.794, 0.2371, 0.7402], ["O", 0.0002, 0.1081, 0.3439], ["O", 0.7866, 0.7526, 0.9963], ["O", 0.6761, 0.4647, 0.3334], ["Ge", 0.7491, 0.6358, 0.92], ["O", 0.6301, 0.3962, 0.7914], ["O", 0.6912, 0.892, 0.1495], ["O", 0.661, 0.8897, 0.5946], ["O", 0.6139, 0.6697, 0.8865], ["O", 0.8344, 0.645, 0.8021], ["Ge", 0.4219, 0.1122, 0.2312], ["Ge", 0.7304, 0.9674, 0.6828], ["Ge", 0.3713, 0.1896, 0.9799], ["O", 0.5115, 0.0575, 0.5154], ["O", 0.19, 0.8244, 0.8054], ["O", 0.8853, 0.4799, 0.4092], ["O", 0.7444, 0.1035, 0.1717], ["O", 0.6527, 0.069, 0.7415], ["O", 0.457, 0.4999, 0.9106], ["Ge", 0.8994, 0.6198, 0.4569], ["O", 0.3009, 0.6633, 0.9756], ["Ge", 0.5418, 0.3819, 0.9083], ["Ge", 0.2885, 0.426, 0.2376], ["O", 0.9405, 0.9631, 0.1968], ["O", 0.1169, 0.977, 0.9677], ["O", 0.9018, 0.5372, 0.5964], ["O", 0.8235, 0.2914, 0.9807], ["O", 0.7273, 0.2306, 0.3515], ["Ge", 0.4269, 0.8669, 0.136], ["Ge", 0.9963, 0.8337, 0.2355], ["O", 0.4399, 0.1029, 0.7408], ["Ti", 0.5393, 0.0447, 0.8549], ["Ge", 0.2913, 0.7233, 0.8388], ["O", 0.0098, 0.0015, 0.7724], ["Ge", 0.9228, 0.5492, 0.7416], ["O", 0.0576, 0.5832, 0.7565], ["O", 0.6817, 0.6639, 0.1954], ["O", 0.6207, 0.0744, 0.9818], ["Ge", 0.9792, 0.0154, 0.6298], ["O", 0.0389, 0.1293, 0.5732], ["O", 0.5369, 0.1638, 0.2845], ["O", 0.5766, 0.9032, 0.853], ["Ge", 0.8905, 0.3976, 0.5374], ["Ge", 0.5856, 0.9429, 0.4785], ["O", 0.9041, 0.7415, 0.532], ["O", 0.7658, 0.6636, 0.4081], ["Ge", 0.7553, 0.3937, 0.0508], ["O", 0.3433, 0.2195, 0.5432], ["O", 0.8334, 0.9753, 0.9872], ["O", 0.1983, 0.5177, 0.5587], ["O", 0.9127, 0.2893, 0.4369], ["Ge", 0.3427, 0.5273, 0.997], ["Ge", 0.2923, 0.2305, 0.4099], ["Ti", 0.7854, 0.3598, 0.3311], ["Ge", 0.4375, 0.7406, 0.3833], ["Ge", 0.7613, 0.7681, 0.151], ["Ge", 0.5254, 0.7843, 0.9042], ["O", 0.9944, 0.2154, 0.8569], ["O", 0.4953, 0.8497, 0.4397], ["O", 0.7485, 0.3897, 0.5721], ["O", 0.8134, 0.3732, 0.184], ["Ge", 0.6673, 0.6036, 0.3351], ["O", 0.2307, 0.463, 0.9521], ["O", 0.4176, 0.7771, 0.8136], ["Ge", 0.1773, 0.3531, 0.0253], ["O", 0.4005, 0.7758, 0.2456], ["O", 0.5367, 0.6333, 0.3893], ["O", 0.1616, 0.0204, 0.1858], ["O", 0.4647, 0.2706, 0.9016], ["O", 0.3558, 0.3352, 0.333], ["Ge", 0.0283, 0.7982, 0.5058], ["O", 0.9898, 0.1706, 0.1105], ["O", 0.0516, 0.9072, 0.5788], ["O", 0.3186, 0.1146, 0.3356], ["O", 0.3147, 0.6909, 0.4348], ["Ti", 0.1924, 0.607, 0.4289], ["O", 0.7826, 0.5275, 0.0111], ["O", 0.6813, 0.9921, 0.3759], ["Ge", 0.6733, 0.1179, 0.3003], ["O", 0.4653, 0.9848, 0.1892], ["O", 0.1487, 0.2635, 0.4119], ["O", 0.2329, 0.2387, 0.9628], ["O", 0.1082, 0.8064, 0.1447], ["O", 0.6163, 0.3765, 0.0341], ["O", 0.2272, 0.5257, 0.3154]]}, "run_times": ["r²SCAN and HSE06 on the channel in our DFT code, 2 runs (3 to 12 atoms): 22 to 28 s each on 16 vCPUs (AMD EPYC, Intel Xeon).", "melt, quench and vibrations of the glass with PET-MAD, 6 runs (114 atoms): 1,868 to 2,656 s each on 4 vCPUs (AMD EPYC).", "r²SCAN relaxation of the glass in our DFT code, 6 runs (114 atoms): 169 to 753 s each on 16 vCPUs (AMD EPYC).", "levels of the glass in our DFT code, once with HSE06 and twice with dielectric-dependent PBE0, 6 runs (114 atoms): 479 to 889 s each on 16 vCPUs (AMD EPYC, Intel Xeon).", "melt and quench of the film with PET-MAD, 16 runs (135 atoms): 2,053 to 2,672 s each on 4 vCPUs (AMD EPYC).", "relaxation of the sheet on the film with PET-MAD and D3, 16 runs (171 atoms): 471 to 652 s each on 4 vCPUs (AMD EPYC).", "r²SCAN+rVV10 relaxation of the stack in our DFT code, 16 runs (171 atoms): 88 to 171 s each on 16 vCPUs (AMD EPYC, Intel Xeon)."]}